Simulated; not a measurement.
{"formula": "NaOH·H2O", "space_group": "Pbca", "property": "Bader charges", "method": {"name": "r²SCAN+rVV10, with Bader's analysis of the density", "program": "our DFT code", "known_error": "In our tests on over 100 crystals, our DFT code's and VASP's mean charges of an element differed by 0.01 e in the median, and by about 0.3 e at most, in perchlorates, where our DFT code's match a calculation with all the electrons."}, "notes": ["Sites are numbered by element in the order of the structure's list, and are given only where an element's atoms differ by 0.05 e or more.", "A Bader charge is not an oxidation state: in a salt it's usually smaller, and in an alloy it also counts how the atoms share the space.", "Our own script averages the atoms' charges, and gives any maximum of the density on a bond between two like atoms of a non-metal or metalloid to those atoms.", "The remaining notes are on the crystal's structure and ground state.", "The gap in r²SCAN+rVV10 is typically 20 to 30% too narrow, by our tests."], "values": {"mean_charges_e": {"Na": 0.88, "O": -1.35, "H": 0.61}, "charges_of_unlike_sites_e": {"H1": 0.63, "H2": 0.63, "H3": 0.57}, "mean_basin_volumes_Å3": {"Na": 8.5, "O": 18.5, "H": 1.9}}, "structure": {"cell": {"a": 5.877, "b": 11.24, "c": 6.185}, "sites": [["Na", "8c", 0.2166, 0.0541, 0.1383], ["O", "8c", 0.0397, 0.6123, 0.8663], ["O", "8c", 0.1347, 0.6322, 0.4567], ["H", "8c", 0.049, 0.6337, 0.7089], ["H", "8c", 0.1154, 0.131, 0.5733], ["H", "8c", 0.1184, 0.7161, 0.4237]], "relaxed_in": "r²SCAN+rVV10", "starting_structure": "a calculated one from the Materials Project"}, "ground_state": {"method": "r²SCAN+rVV10", "program": "our DFT code", "energy_above_hull_meV_per_atom": 0, "magnetic_order": "none"}, "run_times": {"this_property": ["Our DFT code, r²SCAN+rVV10 single point with Bader charges (48 atoms, 100 k-points): 17 s on 16 vCPUs (AMD EPYC)."]}}